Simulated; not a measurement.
{"material": "amorphous SiO₂/largely crystalline HfO₂ with an oxide layer of 75% Ti and 25% Tb", "family": "dipole layers between amorphous silica and largely crystalline hafnia", "design": {"dopant": "Tb", "codopant": "Ti", "share": 75}, "added_cations_1e14_per_cm2": {"Tb": 1.81, "Ti": 5.44}, "method": "Learned potentials made this structure. NEP89 quenched the two films, and PET-MAD relaxed them, and then, with every mass set to 25 u, melted the middle of the stack at 5000 K, held it at 3200 K for 4.5 ps, cooled it to 1400 K in 9 ps and then to 100 K, and relaxed it. r²SCAN in our DFT code at 500 eV (PAW, Γ point, dipole correction) then relaxed it for up to 12 steps, towards 0.12 eV/Å. Atoms tagged 0 stayed where the potentials put them, and those tagged 2 moved as one body. The undoped stacks' and crystalline oxides' values were calculated beforehand in our DFT code, with the same PAW files. A threshold shift is the vacuum step of a blank, which is the same stack with a layer of HfO₂, less this stack's. The learned potential is poor for open 4f shells, so it melted Y in place of Tb, and only the DFT relaxation tells the two apart. There Tb is trivalent, with its 4f electrons held in the core, so their levels are left out of the gap.", "check_against_measurements": "This method missed its check: for six elements, differences between mean shifts were 0.32 V off, where 0.25 was allowed and predicting no change gives 0.44. That supports a large change's direction, and not its size. The other quantities are unchecked. No measured shift was compared for Tb. Measured with Ti alone, in other stacks: about +0.25 V for 1 nm of its oxide (Maeng et al., Applied Physics Letters 96, 082905, 2010).", "limits": "There is no silicon channel, gate metal or fixed charge, and the layer was put at the interface by hand. The potentials have no explicit long-range electrostatics. PET-MAD's energies favour large dipoles more than r²SCAN's do, so it probably exaggerates differences between layers. The slab's free faces can set its gap. The melt's height is fixed by an assumed volume for each oxide, which the added thickness mostly repeats.", "note": "This is one small glass. Its step scatters from glass to glass by 0.6 to 1.2 V, depending on the layer, so only the mean of many is a prediction. A state's shares are as our DFT code divides it among the atoms, and another division would give other shares.", "caution": "Some of these results are doubtful; see the notes after them.", "zero_of_the_shifts": "The blank only adds HfO₂ to HfO₂, which should shift nothing, yet its vacuum step lies 0.26 ± 0.05 V from that of the stack with no layer, for an unknown cause. So the zero of these shifts is unsure by about that much, and those from the blank were mostly more negative than the measured ones. This layer's mean shift is negative from the blank and positive from the stack with no layer, so the calculation doesn't show which way it moves a threshold.", "threshold_shift_of_all_cells_V": {"mean": -0.127, "standard_error": 0.06, "cells": 128, "mean_from_the_stack_with_no_layer": 0.138}, "r2SCAN": {"vacuum_step_hafnia_less_silica_eV": -1.577, "slab_gap_eV": 3.194, "highest_filled_state_shares": {"Si": 0.0, "O": 0.96, "Hf": 0.04, "Ti": 0.0, "Tb": 0.0}, "lowest_empty_state_shares": {"Si": 0.01, "O": 0.2, "Hf": 0.01, "Ti": 0.78, "Tb": 0.0}, "threshold_shift_V": 0.172, "largest_force_left_eV_per_angstrom": 0.063, "dopants": {"Tb": {"effective_coordination_number": 5.65, "oxygen_bond_angstrom": 2.284, "share_of_its_oxygens_on_Si": 0.46, "share_of_its_oxygens_on_Hf": 0.77}, "Ti": {"effective_coordination_number": 4.23, "oxygen_bond_angstrom": 1.857, "share_of_its_oxygens_on_Si": 0.24, "share_of_its_oxygens_on_Hf": 0.62}}, "Si_O_Si_bridges": 42, "oxygens_on_one_Si": 12, "O_O_bonds": 0}, "structure_from_the_learned_potentials": {"cell_angstrom": [10.5, 10.5, 29.0], "elements": "Si O Si O O Si Si O Si O O O O Si O Si O O O O Si O Si O O Si Si Si O O O O Si O O Si O O O Si O O O Si O Si O O O O O O O Si Si O O O O O O O Si Si Si O Si O O Si O O O Hf O O O Hf Hf O Hf O O O O O O O O O O Hf O O O Hf O O O Hf O O O O O Hf O O O Hf O Hf O Hf Hf O Hf O O O O O Hf Hf O Hf Hf O O O Hf O Hf Hf O O Hf O O O Hf O Hf Hf O O O O O O Ti O Ti Tb O Ti O Ti Ti O O O O Tb O Ti O", "tags": "00001100011011111111101000011110101011010100110101001100111000000000110012211121221212212221111111212211222122122122121112221111221221122122211111111111111111111111111", "positions_angstrom": [[4.75, 7.036, 8.614], [2.42, 5.132, 5.868], [0.911, 1.338, 6.133], [9.968, 1.146, 5.364], [8.657, 2.738, 11.305], [9.128, 5.703, 9.128], [4.015, 5.354, 6.245], [6.361, 6.863, 8.824], [9.177, 10.267, 5.797], [10.445, 6.531, 8.816], [6.186, 2.54, 12.063], [8.077, 5.046, 7.966], [4.045, 8.934, 19.108], [5.767, 3.163, 13.462], [8.291, 6.452, 10.272], [0.666, 10.325, 10.389], [2.396, 4.986, 10.353], [2.293, 2.674, 14.951], [4.633, 0.51, 9.36], [2.103, 0.251, 9.828], [2.048, 3.61, 9.579], [4.184, 5.686, 7.854], [3.421, 1.118, 10.242], [8.884, 2.545, 8.078], [4.571, 6.675, 5.457], [6.017, 2.934, 6.22], [1.333, 4.062, 6.461], [7.126, 2.857, 10.764], [4.157, 0.008, 15.774], [1.296, 5.527, 14.17], [4.584, 4.359, 13.433], [9.097, 10.41, 7.437], [10.039, 3.554, 11.091], [2.568, 8.235, 5.476], [3.308, 2.63, 9.659], [8.727, 3.839, 7.105], [3.383, 5.302, 15.926], [6.933, 1.593, 9.76], [7.56, 3.459, 6.016], [0.056, 10.124, 13.437], [10.188, 4.301, 6.468], [9.798, 4.415, 9.782], [1.618, 2.688, 5.627], [0.97, 7.788, 8.829], [2.424, 7.358, 9.218], [10.416, 4.745, 14.019], [4.386, 8.223, 7.553], [8.98, 10.482, 13.364], [6.209, 0.022, 7.472], [9.903, 0.702, 9.847], [0.701, 8.116, 7.294], [10.209, 9.089, 5.276], [0.942, 2.863, 10.592], [2.838, 6.508, 10.556], [6.171, 10.5, 5.842], [0.667, 1.459, 7.732], [6.317, 6.315, 11.878], [4.42, 6.785, 10.233], [3.617, 1.108, 11.813], [5.818, 1.536, 5.381], [7.659, 10.104, 5.266], [1.819, 3.884, 7.983], [4.148, 8.184, 5.931], [5.887, 1.155, 8.582], [1.2, 8.951, 5.99], [4.926, 4.071, 5.828], [9.696, 1.158, 8.322], [5.078, 9.391, 5.341], [10.241, 4.368, 12.465], [6.724, 6.023, 10.294], [1.77, 10.483, 6.002], [5.759, 2.565, 7.791], [5.613, 6.045, 18.262], [4.369, 2.481, 23.309], [0.369, 9.484, 21.721], [6.986, 4.221, 20.039], [4.247, 7.008, 13.911], [0.544, 1.922, 16.023], [7.035, 7.73, 22.206], [1.271, 9.366, 17.765], [4.372, 5.979, 23.308], [3.226, 0.731, 23.731], [7.002, 7.812, 19.942], [5.668, 7.729, 23.679], [1.833, 7.866, 15.898], [0.371, 5.983, 21.721], [5.62, 9.483, 21.722], [6.926, 2.399, 17.85], [0.416, 4.23, 23.676], [8.145, 2.48, 21.918], [8.148, 5.981, 21.916], [2.137, 7.334, 13.87], [7.327, 1.166, 15.67], [0.331, 8.623, 14.055], [1.602, 4.095, 20.016], [2.897, 8.086, 17.72], [6.702, 0.748, 20.109], [1.763, 2.327, 17.557], [8.476, 4.231, 23.729], [7.429, 5.956, 19.147], [5.617, 2.482, 21.722], [3.228, 7.732, 23.73], [9.212, 5.698, 14.63], [1.299, 7.817, 20.027], [0.366, 2.48, 21.718], [9.621, 2.48, 23.305], [3.225, 4.231, 23.734], [9.25, 10.268, 19.117], [5.667, 4.23, 23.678], [9.624, 9.48, 23.309], [4.416, 1.359, 18.604], [9.62, 5.98, 23.306], [0.419, 0.732, 23.678], [5.874, 2.546, 19.594], [1.784, 4.231, 22.205], [2.898, 9.482, 21.919], [5.346, 1.276, 16.681], [5.62, 5.98, 21.721], [4.462, 7.973, 16.519], [8.431, 8.733, 15.475], [2.476, 6.188, 18.334], [8.478, 0.733, 23.733], [4.371, 9.481, 23.308], [7.034, 0.731, 22.207], [6.726, 6.809, 14.833], [5.866, 9.444, 19.483], [8.377, 0.753, 17.651], [9.866, 7.416, 16.907], [2.895, 2.482, 21.92], [2.898, 5.98, 21.919], [2.576, 2.379, 19.277], [5.668, 0.732, 23.68], [1.784, 0.73, 22.204], [4.102, 5.029, 17.815], [4.658, 3.296, 16.674], [8.146, 9.481, 21.925], [1.786, 7.731, 22.204], [9.442, 5.824, 19.18], [8.477, 7.728, 23.732], [0.418, 7.732, 23.677], [7.033, 4.231, 22.204], [4.986, 2.125, 14.447], [0.522, 9.687, 19.618], [0.783, 5.888, 19.627], [2.233, 7.116, 11.885], [3.14, 9.171, 13.863], [6.508, 10.208, 17.677], [9.458, 2.432, 17.249], [6.116, 9.526, 14.097], [10.12, 3.411, 14.947], [0.182, 8.763, 16.156], [1.725, 0.713, 20.057], [4.62, 8.773, 14.918], [3.119, 0.836, 13.799], [0.726, 10.324, 11.994], [8.362, 6.817, 15.768], [6.906, 4.047, 14.187], [3.675, 3.784, 15.107], [7.707, 10.128, 14.618], [0.374, 8.833, 9.878], [6.68, 4.349, 10.226], [7.856, 5.596, 17.073], [4.161, 3.732, 19.382], [8.057, 3.634, 16.057], [9.935, 0.12, 16.395], [5.749, 6.02, 13.563], [0.911, 0.643, 14.384]]}, "structure_after_r2SCAN": {"cell_angstrom": [10.5, 10.5, 29.0], "elements": "Si O Si O O Si Si O Si O O O O Si O Si O O O O Si O Si O O Si Si Si O O O O Si O O Si O O O Si O O O Si O Si O O O O O O O Si Si O O O O O O O Si Si Si O Si O O Si O O O Hf O O O Hf Hf O Hf O O O O O O O O O O Hf O O O Hf O O O Hf O O O O O Hf O O O Hf O Hf O Hf Hf O Hf O O O O O Hf Hf O Hf Hf O O O Hf O Hf Hf O O Hf O O O Hf O Hf Hf O O O O O O Ti O Ti Tb O Ti O Ti Ti O O O O Tb O Ti O", "tags": "00001100011011111111101000011110101011010100110101001100111000000000110012211121221212212221111111212211222122122122121112221111221221122122211111111111111111111111111", "positions_angstrom": [[4.75, 7.036, 8.614], [2.42, 5.132, 5.868], [0.911, 1.338, 6.133], [9.968, 1.146, 5.364], [8.687, 2.757, 11.314], [9.139, 5.705, 9.111], [4.015, 5.354, 6.245], [6.361, 6.863, 8.824], [9.177, 10.267, 5.797], [10.462, 6.521, 8.81], [6.24, 2.561, 12.078], [8.077, 5.046, 7.966], [4.303, 9.054, 19.148], [5.836, 3.21, 13.463], [8.308, 6.464, 10.253], [0.676, 10.328, 10.384], [2.396, 5.001, 10.36], [2.43, 2.722, 14.992], [4.632, 0.508, 9.35], [2.109, 0.268, 9.823], [2.06, 3.623, 9.576], [4.184, 5.686, 7.854], [3.429, 1.133, 10.228], [8.884, 2.545, 8.078], [4.571, 6.675, 5.457], [6.017, 2.934, 6.22], [1.333, 4.062, 6.461], [7.157, 2.864, 10.758], [4.293, 0.023, 15.855], [1.346, 5.614, 14.178], [4.635, 4.383, 13.432], [9.097, 10.41, 7.437], [10.063, 3.581, 11.088], [2.568, 8.235, 5.476], [3.323, 2.646, 9.649], [8.727, 3.839, 7.105], [3.451, 5.359, 15.965], [6.935, 1.6, 9.764], [7.56, 3.459, 6.016], [0.163, 10.174, 13.462], [10.188, 4.301, 6.468], [9.799, 4.417, 9.77], [1.618, 2.688, 5.627], [0.97, 7.788, 8.829], [2.426, 7.367, 9.222], [10.481, 4.814, 13.995], [4.386, 8.223, 7.553], [9.085, 10.498, 13.421], [6.209, 0.022, 7.472], [9.912, 0.706, 9.851], [0.701, 8.116, 7.294], [10.209, 9.089, 5.276], [0.954, 2.879, 10.589], [2.852, 6.519, 10.552], [6.171, 10.5, 5.842], [0.667, 1.459, 7.732], [6.346, 6.344, 11.853], [4.428, 6.789, 10.229], [3.657, 1.144, 11.793], [5.818, 1.536, 5.381], [7.659, 10.104, 5.266], [1.819, 3.884, 7.983], [4.148, 8.184, 5.931], [5.887, 1.155, 8.582], [1.2, 8.951, 5.99], [4.926, 4.071, 5.828], [9.696, 1.158, 8.322], [5.078, 9.391, 5.341], [10.287, 4.429, 12.444], [6.745, 6.027, 10.273], [1.77, 10.483, 6.002], [5.759, 2.565, 7.791], [5.845, 6.106, 18.276], [4.61, 2.612, 23.318], [0.609, 9.616, 21.73], [7.244, 4.336, 20.043], [4.34, 7.018, 13.955], [0.695, 2.001, 16.012], [7.275, 7.862, 22.215], [1.536, 9.471, 17.801], [4.612, 6.111, 23.317], [3.466, 0.863, 23.74], [7.24, 7.934, 19.953], [5.908, 7.861, 23.687], [2.126, 7.972, 15.914], [0.611, 6.114, 21.729], [5.86, 9.615, 21.731], [7.095, 2.5, 17.826], [0.656, 4.362, 23.684], [8.385, 2.612, 21.926], [8.388, 6.112, 21.924], [2.28, 7.369, 13.869], [7.453, 1.223, 15.665], [0.461, 8.699, 14.136], [1.828, 4.229, 20.017], [3.196, 8.224, 17.742], [6.938, 0.893, 20.118], [1.895, 2.414, 17.584], [8.716, 4.362, 23.737], [7.651, 6.084, 19.157], [5.857, 2.613, 21.731], [3.468, 7.863, 23.739], [9.265, 5.726, 14.634], [1.531, 7.949, 20.058], [0.606, 2.611, 21.727], [9.861, 2.611, 23.314], [3.465, 4.363, 23.742], [9.474, 10.346, 19.075], [5.907, 4.361, 23.687], [9.864, 9.611, 23.318], [4.598, 1.487, 18.634], [9.86, 6.111, 23.314], [0.659, 0.863, 23.686], [6.098, 2.684, 19.59], [2.024, 4.362, 22.214], [3.138, 9.613, 21.927], [5.488, 1.344, 16.716], [5.86, 6.112, 21.73], [4.74, 7.993, 16.54], [8.245, 8.872, 15.638], [2.73, 6.35, 18.371], [8.718, 0.864, 23.742], [4.612, 9.613, 23.316], [7.274, 0.862, 22.216], [6.854, 6.876, 14.757], [6.114, 9.574, 19.529], [8.558, 0.808, 17.608], [10.058, 7.547, 16.746], [3.135, 2.613, 21.929], [3.138, 6.111, 21.927], [2.765, 2.492, 19.274], [5.908, 0.864, 23.689], [2.024, 0.862, 22.212], [4.303, 5.139, 17.826], [4.826, 3.4, 16.677], [8.386, 9.613, 21.933], [2.026, 7.862, 22.213], [9.681, 6.011, 19.161], [8.717, 7.86, 23.741], [0.658, 7.864, 23.685], [7.274, 4.362, 22.213], [5.126, 2.167, 14.487], [0.742, 9.803, 19.633], [1.019, 6.027, 19.637], [2.296, 7.144, 11.898], [3.27, 9.208, 13.856], [6.673, 10.329, 17.717], [9.602, 2.502, 17.209], [6.129, 9.633, 13.996], [10.244, 3.463, 14.912], [0.517, 8.88, 16.184], [1.946, 0.826, 20.07], [4.758, 8.795, 14.912], [3.281, 0.875, 13.816], [0.764, 10.294, 11.988], [8.476, 6.956, 15.752], [6.956, 4.151, 14.159], [3.791, 3.859, 15.145], [7.725, 10.197, 14.597], [0.38, 8.838, 9.871], [6.704, 4.354, 10.227], [8.052, 5.751, 17.073], [4.37, 3.858, 19.377], [8.204, 3.761, 16.031], [10.145, 0.17, 16.383], [5.862, 6.036, 13.553], [1.047, 0.729, 14.342]]}, "notes_on_the_results": {"known_limit": "Where our DFT code holds a lanthanide's 4f shell in the core, it uses pslibrary's PAW files with an added f projector. That projector was set by agreement with VASP, so a repeat in VASP isn't wholly independent. "}, "run_times": ["melt and quench of 2 cells with the learned potential PET-MAD, 64 runs (167 atoms): 2,082 to 5,155 s each on 4 vCPUs (AMD EPYC, Intel Xeon).", "r²SCAN relaxation in our DFT code, 128 runs (167 atoms): 120 to 1,335 s each on 16 vCPUs (AMD EPYC, Intel Xeon).", "HSE06 single point in our DFT code, 4 runs (167 atoms): 457 to 1,070 s each on 16 vCPUs (AMD EPYC, Intel Xeon)."]}